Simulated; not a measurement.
{"formula": "RbTl2CeI8", "space_group": "P-1", "property": "plasma frequency and Fermi velocity", "method": {"name": "r²SCAN+rVV10", "program": "The DFT code and BoltzTraP2 26.3.1", "known_error": "In our tests on 28 metals, its plasma frequencies missed the measured ones by 13% in the median and were mostly too high, most of all in the magnets Fe and FeSn, at 1.7 and 2.6 times the measured."}, "notes": ["These are the figures of the magnetic order that is given, and can change much with that order.", "Where Ce's 4f states lie at the Fermi level, their correlation can make the real velocity and plasma frequency far lower.", "The remaining notes are on the crystal's structure and ground state.", "r²SCAN leaves the 4f electron of trivalent Ce at the Fermi level, which can make an insulator a metal. A partly filled 4f shell has several states in r²SCAN, and a calculation can end in one that is up to 0.1 eV per atom above the lowest.", "Without a U, r²SCAN+rVV10 can turn an insulating oxide or halide with moments into a metal.", "r²SCAN+rVV10 can give a metal moments that are too large, or that the real one lacks, and can choose the wrong order."], "caution": "Some of these results are doubtful; see the notes after them.", "values": {"plasma_frequency_eV": null, "rms_fermi_velocity_1e5_m_per_s": null, "resistivity_times_mean_free_path_1e-16_ohm_m2": null, "spin_polarisation_of_current_percent": null}, "structure": {"cell": {"a": 6.386, "b": 8.18, "c": 10.04, "alpha": 89.67, "beta": 71.83, "gamma": 88.89}, "sites": [["Rb", "1a", 0, 0, 0], ["Tl", "2i", 0.3605, 0.5285, 0.3281], ["Ce", "1f", 0.5, 0, 0.5], ["I", "2i", 0.1717, 0.2721, 0.6286], ["I", "2i", 0.1732, 0.7474, 0.6518], ["I", "2i", 0.2469, 0.4988, 0.0027], ["I", "2i", 0.3939, 0.9726, 0.2238]], "relaxed_in": "r²SCAN+rVV10", "starting_structure": "a calculated one from the Alexandria database"}, "ground_state": {"method": "r²SCAN+rVV10", "program": "dft", "energy_above_hull_meV_per_atom": 50, "magnetic_order": "ferromagnetic", "kind_of_order_is_decided_in_this_method": false}, "notes_on_the_results": {"notes": ["The sums over the Fermi surface are at 300 K, without spin–orbit coupling. The plasma frequency is Drude's, unscreened. All electrons are taken to have one mean free path λ, which isn't calculated. Correlations that make electrons heavier are left out. The figures below failed a check, so they are only a guide, and aren't given as values.", "The plasma frequency is 3.28 eV along a, 0.04 normal to the ab plane and 0.02 along b, with a root mean square of 1.89. The root-mean-square velocity is 3.14 × 10⁵ m/s.", "The resistivity times λ is 43.6 × 10⁻¹⁶ Ω m² along a, 8100 normal to the ac plane and 28000 normal to the ab plane, with a harmonic mean of 130. A product of over 999 isn't given as a value, since it is only rough, and the k-mesh's noise can make it far too low.", "The mean plasma frequency is 1.13 eV for the majority spin and 1.52 eV for the minority spin, which add in squares. In these sums the two spins have 0.56 and 0.02 states per eV and atom, with root-mean-square velocities of 1.90 and 14.3 × 10⁵ m/s. With one relaxation time, the current's spin polarisation is 29%, in favour of the minority spin.", "The figures for the poorest direction aren't settled, since a plasma frequency differs by 0.17 eV between the two densest k-meshes that were used.", "These figures fail our check of the slopes at some points, where the interpolated ones are about 7% too shallow.", "The remaining notes are on the crystal's structure and ground state.", "The magnetic order is undecided, since the lowest states are too close to rank with confidence."]}, "run_times": {"this_property": ["r²SCAN+rVV10 single point with band energies, 37 runs (12 atoms, 224 k-points, spin-polarised): from 96 s (bands at 74 k-points) to 5.7 min (bands at 747 k-points) on 16 vCPUs (Intel Xeon), summing to 2.2 h.", "BoltzTraP2, band interpolation and Boltzmann transport, 4 runs (12 atoms, 3 bands): from 2 s (74 irreducible k-points) to 11 s (1,684 irreducible k-points) on 4 vCPUs (AMD EPYC), summing to 19 s.", "BoltzTraP2, band interpolation and Boltzmann transport, 2 runs (12 atoms, 3 bands): 50 s (4,994 irreducible k-points) and 9.0 min (14,198 irreducible k-points) on 32 vCPUs (AMD EPYC).", "Together these used 40 vCPU-hours."]}}